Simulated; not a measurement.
{"formula": "Tl2PaU2Se6", "space_group": "C2/m", "property": "orbital make-up of the electronic states", "method": {"name": "r²SCAN+rVV10, with Löwdin's projections of the states", "program": "our DFT code", "known_error": "In our tests on 61 crystals, our DFT code and VASP agreed within 0.05 eV on a centre and 1 point on a share nine times in ten, but another choice of orbitals often changes a share by 10 to 60% of itself, and typically moves a centre by 0.1 eV, or by 0.3 for an early metal's d and 0.7 for a metal's p."}, "notes": ["Our DFT code projects the states on free atoms' orbitals, made orthogonal by Löwdin's method, and our own script averages over energy, so counts and shares are approximate.", "A shell's centre is the mean energy of the middle 80% of its filled states, over all its element's atoms, and its marks are the means around their 10% and 90% points. Its count includes its share of the bonds, so a formally empty shell has one too.", "Energies are from the valence-band top, and states are counted down to −12 eV, or −17 for Tl 6s, Tl 6p, Pa 6d, U 6d and Se 4p. A shell may have gaps between its marks, so its centre is a mean and needn't be a level. Weight in a distant band can pull a mark far out, and the centre too.", "In reality the 5f states of Pa and U are much changed by spin–orbit coupling and by correlation, which are left out, so their figures are only a rough guide.", "The shares of the highest filled and the lowest empty state are means over any states that are degenerate with them. Those within 0.3 eV can differ, since a flatter band nearby can outweigh that state.", "The rest of the states lies in shells that aren't named, such as most elements' outer s, or in no orbital, as between the atoms. Most metals' empty p shells aren't projected on, so their neighbours' counts and shares take in part of that weight.", "The d shells of Pa and U are wide enough to take in part of the neighbours' states, so their weight in the filled states can be too high.", "These states are calculated without spin–orbit coupling, which would split Se 4p and Tl 6p.", "The remaining notes are on the crystal's structure and ground state.", "Few compounds of Pa have been made, so a missing competing phase is likelier than usual.", "A partly filled 5f shell has several states in r²SCAN, and a calculation can end in one that is up to 0.1 eV per atom above the lowest, with another gap and another ranking of the magnetic orders.", "The ground state's moments on protactinium and uranium are the spins alone, without the orbital moments that spin–orbit coupling brings. The real moments on protactinium and uranium, and their order, may be quite different, or they may vanish.", "r²SCAN puts the filled 5f levels of protactinium and uranium too high and the empty ones too low, so the real gap may be much wider than r²SCAN's.", "The ground state's two gaps alone don't show whether spin–orbit coupling has inverted the bands.", "With spin–orbit coupling a gap in r²SCAN+rVV10 is usually too narrow, unless the bands are inverted, so it needn't be nearer the real one than the gap without.", "r²SCAN+rVV10 can choose the wrong magnetic order, or give one to a crystal that really has none."], "caution": "The crystal's structure or ground state is in some doubt; see the notes after the results.", "structure": {"cell": {"a": 7.276, "b": 12.576, "c": 8.1, "beta": 107.57}, "sites": [["Tl", "4g", 0, 0.1684, 0], ["Pa", "2c", 0, 0, 0.5], ["U", "4h", 0, 0.3337, 0.5], ["Se", "4i", 0.2551, 0, 0.289], ["Se", "8j", 0.2338, 0.1638, 0.7093]], "relaxed_in": "r²SCAN+rVV10", "starting_structure": "a calculated one from the Alexandria database"}, "values": {"filled_shells": {"Tl 6s": {"electrons_per_atom": 1.9, "centre_eV": -5.46, "lower_mark_eV": -6.7, "upper_mark_eV": -2.2}, "Tl 6p": {"electrons_per_atom": 0.9, "centre_eV": null, "lower_mark_eV": null, "upper_mark_eV": -2.5}, "Pa 6d": {"electrons_per_atom": 2.4, "centre_eV": null, "lower_mark_eV": null, "upper_mark_eV": -1.9}, "Pa 5f": {"electrons_per_atom": 1.8, "centre_eV": -0.92, "lower_mark_eV": -3.1, "upper_mark_eV": 0.0}, "U 6d": {"electrons_per_atom": 2.0, "centre_eV": null, "lower_mark_eV": null, "upper_mark_eV": -2.2}, "U 5f": {"electrons_per_atom": 3.1, "centre_eV": -0.47, "lower_mark_eV": -2.3, "upper_mark_eV": -0.1}, "Se 4p": {"electrons_per_atom": 4.4, "centre_eV": -3.25, "lower_mark_eV": -4.7, "upper_mark_eV": -2.3}}, "shares_within_0.3_eV_of_the_valence_band_top_percent": {"U 5f": 62, "Pa 5f": 26, "Se 4p": 4, "U 6d": 3, "Pa 6d": 3, "Tl 6p": 1, "the rest": 1}, "shares_within_0.3_eV_of_the_conduction_band_bottom_percent": {"Pa 5f": 42, "U 6d": 26, "U 5f": 13, "Pa 6d": 7, "Se 4p": 6, "Tl 6p": 2, "the rest": 4}, "shares_of_the_highest_filled_state_percent": {"Pa 5f": 78, "U 5f": 16, "Se 4p": 2, "U 6d": 1, "Pa 6d": 1, "the rest": 1}, "shares_of_the_lowest_empty_state_percent": {"U 6d": 38, "Pa 5f": 17, "Pa 6d": 14, "U 5f": 10, "Se 4p": 9, "Tl 6p": 5, "the rest": 7}, "other_spins_edge_below_the_valence_band_top_eV": 1.49, "other_spins_edge_above_the_conduction_band_bottom_eV": 0.41, "top_and_bottom_have_opposite_spins": false}, "ground_state": {"method": "r²SCAN+rVV10", "program": "our DFT code", "energy_above_hull_meV_per_atom": 45, "magnetic_order": "ferromagnetic", "kind_of_order_is_decided_in_this_method": false}, "notes_on_the_results": {"notes": ["Part of Tl 6p lies far down, among the s bands, which pull its lower mark down to −13.2 eV, and can pull its centre too, which comes out at −4.96 eV, so neither is given as a value.", "Part of Pa 6d lies far down, among the s bands, which pull its lower mark down to −13.2 eV, and can pull its centre too, which comes out at −4.64 eV, so neither is given as a value.", "Part of U 6d lies far down, among the s bands, which pull its lower mark down to −13.1 eV, and can pull its centre too, which comes out at −4.52 eV, so neither is given as a value.", "The remaining notes are on the crystal's structure and ground state.", "The magnetic order is undecided, since the states that were compared may fill their orbitals differently."]}, "run_times": {"this_property": ["Our DFT code, r²SCAN+rVV10 single point with density of states (11 atoms, 100 k-points, 567-point k-mesh for the density of states, spin-polarised): 3.6 min on 16 vCPUs (Intel Xeon)."]}}